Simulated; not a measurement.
{"formula": "YWO4", "space_group": "Cmmm", "property": "refractive index and optical absorption", "method": {"name": "r²SCAN+U by independent particles, moved to HSE06's gap, without excitons, local fields, phonons or spin–orbit coupling", "program": "dft", "known_error": "We have no test on magnets, and in our tests on 54 other crystals with direct gaps over 1.2 eV, it missed the refractive index measured below the gap by 3% on average."}, "notes": ["Those differ slightly, which adds to the error of any difference between the runs, and can by itself fail a check.", "In a magnet one shift for all transitions is crude, and those within an ion's own shell, which colour many such crystals, are missing. If p, d or f levels of W form a band edge, spin–orbit coupling mixes them, which can brighten a weak or forbidden transition, though not one that parity forbids, and can shrink the spread between polarisations.", "Spin–orbit coupling, which is left out, may change the gap and this spectrum.", "The onsets share the error of HSE06's gap. In our one test on a magnet of a 4d or 5d metal HSE06's gap was about 2 eV wider than the measured one, and in 44 magnetic insulators of 3d metals it missed by 0.7 eV on average.", "The remaining notes are on the crystal's structure and ground state.", "The gap in r²SCAN+U may be too narrow, but a U on Mo or W can also open a gap in a crystal that is really a metal.", "The magnetic orders were compared without spin–orbit coupling, which is strong on W, and can change which is lowest.", "r²SCAN+U can choose the wrong magnetic order, or give one to a crystal that really has none.", "A U can give moments to a compound with one d electron that really has none, as it does the metal SrVO₃, and VO₂, whose ions really pair."], "caution": "Some of these results are doubtful; see the notes after them.", "structure": {"cell": {"a": 6.79, "b": 6.983, "c": 3.308}, "sites": [["Y", "2a", 0, 0, 0], ["W", "2c", 0.5, 0, 0.5], ["O", "4h", 0.2215, 0, 0.5], ["O", "4i", 0, 0.3241, 0]], "relaxed_in": "r²SCAN+U (U = 3 eV on W)", "starting_structure": "a calculated one from the Alexandria database"}, "values": {"refractive_index_at_long_wavelengths": 2.21, "electronic_permittivity": 4.88, "refractive_index_at_589_nm": 2.31, "refractive_index_at_589_nm_by_polarisation": {"along a": 2.45, "along b": 2.1, "along c": 2.36}, "birefringence_at_long_wavelengths": 0.285, "birefringence_at_589_nm": 0.342, "abbe_number": null, "onset_of_direct_absorption_at_1_per_μm_eV": 3.41, "onset_above_band_gap_eV": 1.67, "onset_of_direct_absorption_at_10_per_μm_eV": 3.88, "direct_absorption_at_589_nm_per_μm": 0, "efficiency_of_an_ideal_solar_cell_0.5_μm_thick_by_direct_absorption_percent": 2.8}, "ground_state": {"method": "r²SCAN+U", "program": "dft", "energy_above_hull_meV_per_atom": 74, "magnetic_order": "antiferromagnetic"}, "notes_on_the_results": {"notes": ["Every transition is moved down by 0.15 eV, which makes the least direct gap 2.32 eV, as in HSE06. The band gap in HSE06 is 1.74 eV, and without phonons nothing is absorbed between the two.", "The transition across r²SCAN+U's least direct gap is forbidden or nearly so: its Kane energy 2|p|²/m is under 0.01 eV. The first transition at that point whose mean Kane energy is 1 eV or more lies 1.71 eV higher.", "Direct absorption that is under 1 per μm, but can still matter in a thick piece, begins at the least direct gap of 2.32 eV.", "Some polarisation reaches 1 per μm at 3.36 eV, and at 3.76 eV all of them do, a spread of 0.40 eV. By axis, it is first reached at 3.76 eV along a, 3.36 eV along b and 3.74 eV along c.", "Up to 9 eV, the mean ε₂, smoothed, has peaks of 5.6 at 5.1 eV and 5.1 at 7.7 eV.", "The mean index rises by 0.0807 from 656 to 486 nm, for an Abbe number of 16.2, which doesn't count, since the crystal absorbs at or near those wavelengths.", "Sunlight (AM1.5G) offers 21.3 mA/cm² above the band gap of 1.74 eV, of which a film 500 nm thick on a mirror, with no reflection at its front, absorbs 2.2 by direct transitions. With only the radiative loss of a perfect absorber with that gap, a film's efficiency would be 2.8%. With so indirect a gap a real film also absorbs with a phonon's help, as silicon does, and could be far more efficient.", "HSE06 can hold up moments and open a false gap in a compound of a 4d or 5d metal that is really a metal, as many ruthenates and molybdates are.", "The remaining notes are on the crystal's structure and ground state.", "One compound that might be among its lowest competing phases, W₈O₂₁ (from the Materials Project, space group Pbam, with 116 atoms in its primitive cell), went uncalculated, so the energy above the hull may be too low.", "Another structure of this formula, one built by analogy in space group P2/c, lies 70 meV per atom below the crystal.", "A U works against bonds between atoms of Mo or W, and favours moments in their place: in our tests with r²SCAN, it removed the pairs of MoO₂'s measured structure, and took the real La₂Mo₂O₇ from 9 to 67 meV per atom above the hull. Here such atoms have moments and lie near enough to bond, so those moments, the structure and any gap may be false, and the crystal may seem more stable than it is."]}, "run_times": {"this_property": ["HSE06 single point with band energies (24 atoms, 30 k-points, bands at 4 k-points, spin-polarised): 52 s on 16 vCPUs (AMD EPYC).", "PBEsol+U single point, 2 runs (24 atoms, 18 k-points, spin-polarised): 9 to 23 s each on 4 vCPUs (Intel Xeon).", "PBEsol+U search for the lowest filling of the orbitals (24 atoms, 18 k-points, spin-polarised, light settings): 56 s on 4 vCPUs (Intel Xeon Platinum 8488C).", "HSE06 single point with band energies (24 atoms, 30 k-points, bands at 4 k-points, spin-polarised): 3.3 min on 16 vCPUs (AMD EPYC).", "r²SCAN+U single point with independent-particle optics, 2 runs (24 atoms, 128 k-points, spin-polarised): 34 s (1 k-point for the optics, 74 empty bands) and 11 min (109 empty bands) on 16 vCPUs (AMD EPYC).", "Together these used 4.3 vCPU-hours."]}}